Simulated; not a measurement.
{"formula": "CsLuP2Se7", "space_group": "C2", "property": "band gap under pressure", "method": {"name": "r²SCAN+rVV10, from cells of slightly less and more volume with the shape and atoms relaxed, at 0 K", "program": "dft", "known_error": "In our tests of r²SCAN on nine mostly stiff crystals without moments, the gap's dE/d ln V was on average 1.0 eV from the measured one and its dE/dP 7 meV per GPa, though a soft crystal's error per GPa can be many times that."}, "notes": ["The remaining notes are on the crystal's structure and ground state.", "The gap in r²SCAN+rVV10 is typically 20 to 30% too narrow, by our tests."], "caution": "Some of these results are doubtful; see the notes after them.", "values": {"gap_slope_with_pressure_meV_per_GPa": -44.1, "gap_slope_with_log_volume_eV": 0.76, "least_direct_gap_slope_with_log_volume_eV": 0.76, "hydrostatic_bulk_modulus_GPa": 17.2}, "structure": {"cell": {"a": 9.312, "b": 10.425, "c": 6.866, "beta": 99.34}, "sites": [["Cs", "2a", 0, 0, 0], ["Lu", "2b", 0, 0.6098, 0.5], ["P", "4c", 0.1936, 0.2554, 0.5938], ["Se", "2b", 0, 0.1181, 0.5], ["Se", "4c", 0.1253, 0.4173, 0.7579], ["Se", "4c", 0.1626, 0.6366, 0.1956], ["Se", "4c", 0.2088, 0.789, 0.6693]], "relaxed_in": "r²SCAN+rVV10", "starting_structure": "a calculated one from the Open Quantum Materials Database"}, "ground_state": {"method": "r²SCAN+rVV10", "program": "dft", "energy_above_hull_meV_per_atom": 0, "band_gap_eV": 1.61, "magnetic_order": "none"}, "notes_on_the_results": {"notes": ["With 2% less and more volume (steps of 0.02 in ln V), and the shape and atoms relaxed, the pressure changes by +0.38 and −0.31 GPa, which is a bulk modulus of 17.2 GPa. Each 1% of volume changes a by 0.15%, b by 0.31% and c by 0.54%, and the angles too.", "The r²SCAN+rVV10 gap changes by −15 meV when squeezed and by +15 meV when stretched, so dE/d ln V is 0.76 eV and dE/dP is −44.1 meV per GPa.", "The gap stays direct, so the least direct gap has nearly the same slope.", "Its elastic constants didn't settle whether the structure is mechanically stable, and these results are for it with its symmetry kept.", "A slope of under 1 eV in the volume is within the method's error, so even its sign is unsure."]}, "run_times": {"this_property": ["r²SCAN+rVV10 relaxation in a fixed cell, 9 runs (11 atoms, 120 k-points): from 22 s to 59 s (both of those: 6 steps) on 16 vCPUs, summing to 4.8 min.", "r²SCAN+rVV10 single point with band energies, 3 runs (11 atoms, 36 k-points): from 6 s (bands at 46 k-points) to 44 s (bands at 58 k-points) on 16 vCPUs, summing to 59 s.", "Together these used 92 vCPU-minutes."]}}